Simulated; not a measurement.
{"formula": "Li3NiCoMnO6", "space_group": "C2", "property": "the optical frequencies, with the atoms that move in each", "method": {"name": "lattice dynamics at Γ, starting from the crystal as relaxed in LAK", "program": "VASP 6.6.1", "run_in": "LAK", "as_run": ["VASP calculated the vibrations at Γ from displacements in LAK, for the relaxed crystal, in its magnetic order."], "in_general": "The harmonic frequencies at the zone centre of the primitive cell are calculated in the ground state's own method and magnetic order, for a metal or an insulator. They leave out the longitudinal shift, anharmonicity and the rest of the zone, so they can't show that a crystal is stable. Against 15 or more crystals' measurements, r²SCAN's and HSE06's highest frequency was typically 2 or 3% off, more if soft. Our DFT code gives the force constants, or VASP the forces on displaced atoms, from which our own scripts take them. The scripts impose the crystal's symmetry and the acoustic sum rule, and find the modes.", "caveats": ["The real crystal has Ni, Co and Mn mixed on one site. This is an ordered model of it."]}, "notes": ["VASP calculated the vibrations at Γ from displacements in LAK, for the relaxed crystal, in its magnetic order."], "structure": {"cell": {"a": 5.006, "b": 8.672, "c": 5.043, "beta": 109.39}, "sites": [["Li", "2a", 0, 0, 0], ["Li", "2a", 0, 0.336, 0], ["Li", "2a", 0, 0.6714, 0], ["Ni", "2b", 0, 0.1697, 0.5], ["Co", "2b", 0, 0.8363, 0.5], ["Mn", "2b", 0, 0.5029, 0.5], ["O", "4c", 0.222, 0.6677, 0.726], ["O", "4c", 0.2463, 0.4939, 0.2772], ["O", "4c", 0.2484, 0.347, 0.7237]], "relaxed_in": "LAK", "starting_structure": "a calculated one from the Materials Project"}, "values": {"lowest_optical_vibration_at_Γ_in_cm⁻¹": 163, "highest_vibration_at_Γ_without_the_longitudinal_shift_in_cm⁻¹": 604}, "notes_on_the_results": {"notes": ["Optical vibrations at Γ in cm⁻¹, each with the element that has the largest share of its kinetic energy: 163 (68% Li), 189 (46% Ni), 202 (92% Li), 241 (46% Li), 273 (63% Ni), 284 (67% Ni), 303 (55% Li), 317 (52% Li), 329 (73% Li), 330 (69% Li), 332 (81% Li), 365 (54% Li), 366 (47% O), 388 (80% O), 392 (69% O), 404 (46% Li), 405 (70% O), 425 (49% Li), 441 (85% O), 449 (88% O), 458 (78% O), 470 (84% O), 475 (84% O), 486 (77% O), 491 (74% O), 505 (95% O), 513 (97% O), 518 (98% O), 535 (79% O), 537 (84% O), 564 (99% O), 573 (41% O), 604 (100% O). In a polar crystal these are the transverse frequencies.", "Each element's frequency in cm⁻¹, if one of its atoms moved in every primitive cell, all in step, with the other atoms held, as a root mean square over sites and directions: Li 331, Ni 253, Co 356, Mn 355 and O 465. The root mean square of all the frequencies at Γ, with the three acoustic ones as zero, is 402 cm⁻¹."]}, "run_times": {"this_calculation": ["VASP, LAK forces in one displaced cell for Γ phonons, 42 runs (12 atoms, 135 k-points, spin-polarised): 4.0 to 10 min each on 16 vCPUs, summing to 5.4 h."]}}